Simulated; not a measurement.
{"formula": "Ca2ZrTiSi2O10", "space_group": "P-1", "property": "point defect", "of": {"defect": "Al on Si's site"}, "method": {"name": "DD-RSH-CAM supercell at one k-point, with the atoms held where r²SCAN left them after a search in PBEsol, and corrected for its size", "program": "VASP 6.6.1, with our DFT code for the band gap and the permittivities, and pydefect 0.10.1 for the correction", "known_error": "Four deep acceptors' levels were 0.4 to 1.2 eV deeper than measured."}, "notes": ["Charges from +3 to −1 were calculated, in a supercell of 80 atoms whose images lie 10.2 Å apart. There, at one mean-value k-point, away from Γ, VASP relaxed 16 defect structures with PBEsol, and then, with r²SCAN, the best at each charge that the defect held. A relaxation stops, often at its first step in the second functional, once it is predicted to gain under 4 meV more in the first or 8 meV in the second, and that gain is counted. One that runs out of steps may have up to 50 meV left. The size correction (after Kumagai and Oba) uses a static permittivity of 12 to 28 by axis.", "Only the nearest neighbours are listed, so longer bonds may be left out.", "The remaining notes are on the crystal's structure and ground state.", "In a wide-gap oxide of Ti, V, Nb, Ta, Mo or W, the gap in r²SCAN is typically 0 to 15% below the measured edge of absorption, by our tests."], "caution": "Some of these results are doubtful; see the notes after them.", "structure": {"cell": {"a": 5.415, "b": 5.583, "c": 7.252, "alpha": 104.26, "beta": 102.65, "gamma": 106.41}, "sites": [["Ca", "2i", 0.3373, 0.6684, 0.7041], ["Zr", "1a", 0, 0, 0], ["Ti", "1b", 0, 0, 0.5], ["Si", "2i", 0.323, 0.6858, 0.2556], ["O", "2i", 0.0876, 0.9294, 0.7379], ["O", "2i", 0.0943, 0.6815, 0.3733], ["O", "2i", 0.2724, 0.3915, 0.1113], ["O", "2i", 0.323, 0.8888, 0.1289], ["O", "2i", 0.3894, 0.2396, 0.5691]], "relaxed_in": "r²SCAN", "starting_structure": "a calculated one from the Materials Project"}, "values": {"host_band_gap_eV": 6.94, "stable_charges": null, "transition_levels": [{"charges": "+2/0", "above_valence_band_eV": null, "below_conduction_band_eV": null}, {"charges": "0/-1", "above_valence_band_eV": null, "below_conduction_band_eV": null}]}, "ground_state": {"method": "r²SCAN", "program": "our DFT code", "energy_above_hull_meV_per_atom": 10, "magnetic_order": "none"}, "notes_on_the_results": {"notes": ["VASP then ran DD-RSH-CAM on five of the defect's structures and on the perfect cell, with the atoms held. Those are the states that were stable in r²SCAN or might become so, and the hybrid hasn't tested any other charge. The valence-band top is the perfect cell's highest level, moved by r²SCAN's step from its k-point to the true top, and the gap of 6.9 eV is DD-RSH-CAM's by our DFT code. DD-RSH-CAM's share of exact exchange falls from 100% at short range to 27% at long range, which is the inverse of the crystal's electronic permittivity, and is half way between at 0.3 Å. Where a band edge is made of d levels whose shell isn't full, DD-RSH-CAM's gap can be far too wide: by 1 to 3 eV in the monoxides from MnO to NiO (Liu et al., 2020, J. Phys.: Condens. Matter 32, 015502). In our tests it is 0.7 eV too wide in TiO₂, whose shell is empty, and in LiCoO₂, whose cobalt has no moment, it is 6.5 eV where HSE06 gives 4.2.", "The study in r²SCAN has these doubts. The closed shell at a charge of +1 came out unstable beside a stable open one, from whose structure it wasn't started. So a lower form or spin of it may have been missed, and its energy and levels aren't settled. A hole traps itself beside it by 1.21 eV, and in the perfect crystal by 1.06 eV, so the defect hardly binds it, and the energy and levels at a charge of 0 aren't counted. The hybrid ran only on its structures, so a level beside a charge of +1 and 0 isn't settled here either.", "As the Fermi level rises through the gap, the defect's charge seems to go from +2 to 0, then −1. (+2/0) isn't settled, and came out 1.92 eV above the valence-band top and 5.01 eV below the conduction-band bottom. It takes more than one electron at once (negative U), and there the charge +1 lies 0.56 eV higher. (0/−1) isn't settled, and came out 2.01 eV above the valence-band top and 4.92 eV below the conduction-band bottom.", "Counting from the valence-band top, the study from r²SCAN's energies, in HSE06's gap of 5.0 eV, has (+3/+2) at 0.09 eV; (+2/0) unsettled at 0.56 eV; (0/−1) at 1.21 eV. That puts (+3/+2) 4.92 eV and (0/−1) 3.81 eV below HSE06's conduction-band bottom. That study's energy at a charge of 0 isn't plain r²SCAN's, whose self-interaction tends to spread a carrier. The trapped hole's energy is taken from its orbital, as calculated in the same structure without that carrier. Not all of that study's levels are settled.", "At a charge of −1, it has 4 O at 1.74 to 1.78 Å, where Si had 4 O at 1.64 Å. At a charge of 0, with one unpaired electron and 88% of the atoms' spin on two O, it has 4 O at 1.73 to 1.77 Å, where Si had 4 O at 1.64 Å. At a charge of +2, with one unpaired electron and 78% of the atoms' spin on one O, it has 4 O at 1.69 to 1.83 Å, where Si had 4 O at 1.64 Å (of which 1 O is now 2.40 Å away), and lies 1.0 Å off the site, and one O atom has moved 1.7 Å off its site, and two O have formed a bond of 1.38 Å.", "At a charge of +2, DD-RSH-CAM leaves a force of 1.8 eV/Å, net of any in the perfect cell, on an atom, so that state might gain up to some tenths of an eV by relaxing. With self-interaction taken out, the study in r²SCAN traps a hole 1.21 eV from the valence-band top, at a charge of 0. Methods can differ by half an eV or more on such a carrier, even on one structure."]}, "run_times": {"this_property": ["Our DFT code, r²SCAN DFPT permittivity and Born charges with their ground state (16 atoms, 60 k-points, further k-points of its own for the field's response): 15 s on 16 vCPUs (AMD EPYC).", "Our DFT code, RPA@r²SCAN dielectric matrix at one q-point with its ground state (16 atoms, 4 k-points, 808 empty bands, 150 eV screening cutoff): 24 s on 16 vCPUs (Intel Xeon).", "Our DFT code, DD-RSH-CAM single point (16 atoms, 36 k-points): 77 s on 16 vCPUs (Intel Xeon).", "Our DFT code, DD-RSH-CAM's screened stand-in single point with band energies (16 atoms, 36 k-points, bands at 2 k-points): 1.8 min on 16 vCPUs (Intel Xeon).", "Our DFT code, r²SCAN single point (16 atoms, 60 k-points): 15 s on 4 vCPUs (Intel Xeon).", "Our DFT code, HSE06 single point with band energies (16 atoms, 36 k-points, bands at 2 k-points): 55 s on 16 vCPUs (AMD EPYC).", "Our DFT code, r²SCAN single point with band energies (16 atoms, 120 k-points, bands at 4 k-points): 9 s on 16 vCPUs (AMD EPYC).", "Our DFT code, r²SCAN DFPT Γ-point phonons, permittivity and Born charges with their ground state (16 atoms, 60 k-points, further k-points of its own for the field's response): 39 s on 16 vCPUs (AMD EPYC).", "pydefect, finite-size charge corrections, 26 runs: 2 to 4 s each on 4 vCPUs, summing to 55 s.", "Its runs, timed or not, include those on the perfect crystal, and the semilocal search for the defect's structures."]}}